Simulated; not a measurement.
{"formula": "CaVO3", "space_group": "P-1", "property": "surface energy and band edges", "of": {"face": "(1 1 0)", "termination": "O, with O at 0.26 Å and Ca at 0.38 Å beneath it as cut"}, "method": {"name": "r²SCAN+U (U = 1 eV on V) on a slab, with HSE06 for the band edges that are marked so", "program": "dft", "known_error": "Magnets with a gap are untested, and on ten faces of other crystals ionisation energies were on average 0.8 eV too low in r²SCAN and 0.4 eV off in HSE06, and up to 1.7 and 1.1 too low. No slab in those tests had a U."}, "notes": ["The slab was started in the crystal's magnetic order, and no other was tried at the face.", "The moments are sizes, for each element's outermost atoms, however deep those lie. Each is within a sphere whose radius is about 0.4 of its atom's shortest bond, so a change in that bond at the face changes the value by that alone.", "The cut breaks 6.5 Ca–O (2.28 Å) and 6.5 V–O (1.98 Å) bonds per nm², for the two new faces together.", "In the slab's middle, the orbitals that have a U started from the crystal's own filling. Near its faces they went on from a thinner slab's, which had started from that too. The free atoms were slightly shaken. The outer ions' other fillings weren't searched, and one may lie lower.", "The slab is bare and stoichiometric. A learned potential (PET-OMat) chose its cut and starting positions, from which r²SCAN+U relaxed it, with its middle held. A reconstruction may have been missed.", "The remaining notes are on the crystal's structure and ground state.", "r²SCAN+U can choose the wrong magnetic order, or give one to a crystal that really has none.", "A U can give moments to a compound with one d electron that really has none, as it does the metal SrVO₃, and VO₂, whose ions really pair."], "caution": "Some of these results are doubtful; see the notes after them.", "values": {"surface_energy_J_per_m2": 0.71, "ionisation_energy_eV": 4.05, "electron_affinity_eV": 2.74, "ionisation_energy_hse06_eV": 5.09, "electron_affinity_hse06_eV": 2.21, "gap_at_face_eV": 1.31, "tensile_surface_stress_averaged_over_directions_N_per_m": 1.5, "outer_atoms_move_out_from_slab_middle_A": {"O": 0.07}, "moment_within_spheres_of_topmost_atoms_μB": {"V": 0.73}, "their_moment_within_spheres_in_the_crystal_μB": {"V": 0.78}}, "structure": {"cell": {"a": 5.181, "b": 5.254, "c": 5.745, "alpha": 62.97, "beta": 65.97, "gamma": 61.8}, "sites": [["Ca", "2i", 0.1436, 0.1322, 0.0939], ["V", "2i", 0.3544, 0.3322, 0.4599], ["O", "2i", 0.0826, 0.4678, 0.2763], ["O", "2i", 0.3088, 0.9367, 0.7155], ["O", "2i", 0.4925, 0.6859, 0.274]], "relaxed_in": "r²SCAN+U (U = 1 eV on V)", "starting_structure": "a calculated one from the Alexandria database", "slab": {"atoms": 50, "thickness_A": 19.4, "surface_cell": {"a": 5.36, "b": 5.74, "gamma": 87.0}}}, "ground_state": {"method": "r²SCAN+U", "program": "dft", "energy_above_hull_meV_per_atom": 65, "magnetic_order": "ferromagnetic", "kind_of_order_is_decided_in_this_method": false}, "notes_on_the_results": {"notes": ["In HSE06 the crystal and the slab may have their open shells in different states, so its band edges are less sure.", "The remaining notes are on the crystal's structure and ground state.", "The crystal lies 65 meV per atom above another structure of this formula, one from the Materials Project in space group P2_1/c.", "The magnetic order is undecided, since the lowest states are too close to rank with confidence.", "The gap depends on the order: in r²SCAN+U and on the same k-points, another state, with opposed spins and no net moment, has a gap that is 0.12 eV wider."]}, "run_times": {"this_property": ["The learned potential PET-OMat, first guess at the structure, which DFT may not use (10 atoms): 7 s on 4 vCPUs (AMD EPYC).", "The learned potential PET-OMat, screening and relaxations of candidate slabs, 3 runs (at most 96 atoms): from 65 s (1 face) to 7.5 min (14 faces) on 16 vCPUs, summing to 11 min.", "r²SCAN+U relaxation in a fixed cell, 11 runs (spin-polarised): from 17 s (10 atoms, 80 k-points, 6 steps) to 2.0 min (50 atoms, 12 k-points, cell with vacuum, 9 steps) on 16 vCPUs (AMD EPYC), summing to 11 min.", "r²SCAN+U single point, 3 runs (10 atoms, spin-polarised): from 12 s (80 k-points) to 15 s (112 k-points) on 4 vCPUs (AMD EPYC), summing to 41 s.", "r²SCAN+U single point, 12 runs (spin-polarised, cell with vacuum): from 17 s (30 atoms, 9 k-points) to 48 s (50 atoms, 16 k-points) on 16 vCPUs (AMD EPYC), summing to 6.0 min.", "r²SCAN+U single point with band energies, 4 runs (50 atoms, 16 k-points, bands at 38 k-points, spin-polarised, cell with vacuum): 2.2 to 3.0 min each on 16 vCPUs (AMD EPYC), summing to 9.9 min.", "r²SCAN+U single point with band energies (10 atoms, 4×4×4 k-mesh, bands at 1 k-point, spin-polarised): 12 s on 4 vCPUs (AMD EPYC).", "HSE06 single point with band energies (10 atoms, 4×4×4 k-mesh, bands at 3 k-points, spin-polarised): 39 s on 16 vCPUs (AMD EPYC).", "HSE06 single point, 4 runs (30 atoms, 9 k-points, spin-polarised, cell with vacuum): 11 to 18 min each on 16 vCPUs, summing to 57 min.", "Together these used 26 vCPU-hours.", "These runs were for 4 cuts of its faces together."]}}